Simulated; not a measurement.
{"formula": "WSiO5", "space_group": "C2/c", "property": "electronic permittivity and Born charges", "method": {"name": "HSE06 perturbation theory, with the ions held, on the structure from r²SCAN", "program": "dft", "known_error": "In our tests of HSE06 on 19 crystals without moments, the electronic permittivity was typically 2% from the measured one, and at worst 35% too low."}, "notes": ["Those differ slightly, which adds to the error of any difference between the runs, and can by itself fail a check.", "The indices and the reflectance, at normal incidence, hold well below the gap and above the vibrations, and the polarisability is by Clausius and Mossotti's relation. A single permittivity is a mean over directions, and the single index and the reflectance follow from the mean electronic permittivity. The principal indices are listed lowest first, and the birefringence is their spread.", "Tensors have x along a and y in the plane of a and b, and a Born tensor is that of the atom at its site's listed position, with a row for each direction of the field. An element's sites are numbered in the structure's order.", "The values leave out spin–orbit coupling.", "The remaining notes are on the crystal's structure and ground state.", "The gap in r²SCAN is typically 20 to 30% too narrow, by our tests."], "caution": "Some of these results are doubtful; see the notes after them.", "structure": {"cell": {"a": 7.431, "b": 7.417, "c": 7.341, "beta": 119.5}, "sites": [["W", "4a", 0, 0, 0], ["Si", "4e", 0, 0.3775, 0.25], ["O", "4e", 0, 0.9345, 0.25], ["O", "8f", -0.001, 0.2457, 0.072], ["O", "8f", 0.2054, 0.5005, 0.3517]], "relaxed_in": "r²SCAN", "starting_structure": "a calculated one from the Alexandria database"}, "values": {"electronic_permittivity": 4.09, "refractive_index": 2.02, "principal_refractive_indices": [1.88, 1.948, 2.222], "birefringence": 0.343, "reflectance_below_the_gap": 0.114, "electronic_polarisability_Å3_per_formula_unit": 10.7, "electronic_permittivity_tensor": [[4.07, 0, -0.49], [0, 3.53, 0], [-0.49, 0, 4.67]], "born_charges_e": [{"site": "W", "mean": 8.49, "tensor": [[8.44, 0.01, -2.03], [-1.77, 6.14, -0.15], [-2.0, 0.18, 10.89]]}, {"site": "Si", "mean": 4.56, "tensor": [[4.95, 0, 0.83], [0, 4.77, 0], [0.83, 0, 3.97]]}, {"site": "O1", "mean": -3.33, "tensor": [[-2.71, 0, 3.13], [0, -0.82, 0], [3.11, 0, -6.47]]}, {"site": "O2", "mean": -2.36, "tensor": [[-1.53, 0.75, 0.42], [0.64, -3.51, -0.89], [0.42, -1.26, -2.03]]}, {"site": "O3", "mean": -2.5, "tensor": [[-3.81, -0.56, -1.39], [-1.06, -1.54, -0.53], [-1.39, -0.32, -2.16]]}]}, "ground_state": {"method": "r²SCAN", "program": "dft", "energy_above_hull_meV_per_atom": 62, "magnetic_order": "none"}, "notes_on_the_results": {"notes": ["The field's k-mesh was a little too coarse. So HSE06's response is corrected by two thirds of the change that r²SCAN shows from that mesh to a converged one, since HSE06's electronic permittivity changed by about that share in our tests. Uncorrected, the mean electronic permittivity is 4.07.", "The structure's stability wasn't tested in HSE06. In r²SCAN a vibration at Γ is imaginary, at 205i cm⁻¹."]}, "run_times": {"this_property": ["HSE06 single point (14 atoms, 32 k-points): 13 s on 16 vCPUs (AMD EPYC).", "HSE06 DFPT permittivity and Born charges with their ground state (14 atoms, 32 k-points): 8.4 min on 16 vCPUs (AMD EPYC).", "r²SCAN DFPT permittivity and Born charges with their ground state (14 atoms, 32 k-points): 33 s on 16 vCPUs (AMD EPYC).", "r²SCAN DFPT permittivity and Born charges with their ground state (14 atoms, 100 k-points, further k-points of its own for the field's response): 27 s on 16 vCPUs (AMD EPYC).", "Together these used 2.6 vCPU-hours."]}}